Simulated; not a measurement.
{"formula": "Sr2SnO4", "space_group": "I4/mmm", "property": "core-level shift in X-ray photoemission", "of": {"line": "Sr 3d", "reference": "strontium, in space group 225"}, "method": {"name": "r²SCAN without spin–orbit coupling, with a core electron taken out of one atom in a supercell of 63 atoms, and the valence electrons relaxed (ΔSCF). Our own script subtracts the reference crystal's result", "program": "VASP 6.6.1, with our DFT code and pydefect 0.10.1 for a charged supercell's images", "known_error": "In our tests on 16 lines of oxides with a gap, 11 shifts were 0.4 to 1.5 eV above the measured ones, by 1.1 on average, and the others, which were Ti's and those of the narrow-gap Bi₂O₂Se, were up to 0.8 below them."}, "notes": ["The hole leaves the supercell charged. The screening part includes a correction of +0.59 eV for its periodic images, with the electrons' permittivity of 3.6 to 3.7 that our DFT code gives in r²SCAN.", "Counted from the valence band's top, as the known error's measurements of such crystals are too, a shift tells as much of that top as of the atom's charge. Counted from the Fermi level, as most spectra are, the line would lie higher by up to that top's real distance from the conduction band. The top is r²SCAN's, whose error differs between kinds of state, so a small shift between two crystals with unlike tops may be the functional's.", "A positive shift is a higher binding energy than the reference's. The initial-state part is from the level's depth in the ground state, and the screening part is positive where the hole is screened less well than in the reference. Satellites, vibrations and surfaces are left out.", "The level's depth is from the crystal's own cell, and the screening part from two runs of the supercell with the same settings, with the hole and without. There the hole's atom is a species of its own, and the others may have softer PAW files.", "The reference was calculated at its measured structure.", "The remaining notes are on the crystal's structure and ground state.", "The gap in r²SCAN is typically 20 to 30% too narrow, by our tests."], "structure": {"cell": {"a": 4.057, "c": 12.622}, "sites": [["Sr", "4e", 0, 0, 0.3537], ["Sn", "2a", 0, 0, 0], ["O", "4c", 0, 0.5, 0], ["O", "4e", 0, 0, 0.1633]], "relaxed_in": "r²SCAN", "starting_structure": "a calculated one from the Materials Project"}, "values": {"binding_energy_from_the_valence_band_top_eV": 131.59, "binding_energy_shift_eV": -2.61, "initial_state_part_eV": -4.35, "screening_part_eV": 1.74, "counted_from": "the valence band's top", "reference_counted_from": "the Fermi level"}, "ground_state": {"method": "r²SCAN", "program": "our DFT code", "energy_above_hull_meV_per_atom": 6, "magnetic_order": "none"}, "notes_on_the_results": {"notes": ["The remaining notes are on the crystal's structure and ground state.", "The crystal lies 6 meV per atom above another structure of this formula, one from the Materials Project in space group P4_2/ncm."]}, "run_times": {"this_property": ["Our DFT code, r²SCAN DFPT permittivity and Born charges with their ground state (7 atoms, 100 k-points, further k-points of its own for the field's response): 6 s on 4 vCPUs (AMD EPYC).", "pydefect, image-charge correction: 1 s on 4 vCPUs (AMD EPYC).", "Its runs, timed or not, include those on its reference."]}}